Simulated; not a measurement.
{"formula": "Fe2Rh3Ir3", "space_group": "Pmmm", "property": "Mössbauer parameters", "of": {"nucleus": "193Ir"}, "method": {"name": "r²SCAN", "program": "dft", "known_error": "These runs use the DFT code's usual PAW data, as the ground state did."}, "notes": ["The hyperfine field rests on the calculated magnetic order, leaves out its orbital and dipolar parts, which can be as large, and isn't given as a value. It has hardly been tested at this nucleus, and may be several times off.", "Spin–orbit coupling is left out, which can move the gradients at and beside Ir. In our tests it moved some heavy elements' by next to nothing, and Bi's in Bi₂Se₃ by over half.", "The gradients are those of the magnetic state, whose order, uneven filling of the orbitals or slight distortion can give a site a gradient or an asymmetry that the structure's symmetry forbids.", "The remaining notes are on the crystal's structure and ground state.", "r²SCAN puts the magnetic metals Cr, Fe and Co too low in energy beside many of their compounds, so one that has been made can seem unstable, most of all where that element is among its competing phases.", "r²SCAN can give a metal moments that are too large, or that the real one lacks, and can choose the wrong order."], "structure": {"cell": {"a": 3.782, "b": 3.797, "c": 7.576}, "sites": [["Fe", "2q", 0, 0, 0.2496], ["Rh", "1e", 0, 0.5, 0], ["Rh", "2t", 0.5, 0.5, 0.2493], ["Ir", "1b", 0.5, 0, 0], ["Ir", "1d", 0.5, 0, 0.5], ["Ir", "1g", 0, 0.5, 0.5]], "relaxed_in": "r²SCAN", "starting_structure": "a calculated one from the Alexandria database"}, "values": {"sites": {"Ir1": {"isomer_shift_mm_per_s": 0.72, "quadrupole_splitting_mm_per_s": -0.67, "Vzz_1e21_V_per_m2": -4.32, "asymmetry": 0.09, "Vzz_axis": "along b", "contact_hyperfine_field_T": null}, "Ir2": {"isomer_shift_mm_per_s": 0.62, "quadrupole_splitting_mm_per_s": -0.53, "Vzz_1e21_V_per_m2": -3.38, "asymmetry": 0.23, "Vzz_axis": "along b", "contact_hyperfine_field_T": null}, "Ir3": {"isomer_shift_mm_per_s": 0.58, "quadrupole_splitting_mm_per_s": -0.69, "Vzz_1e21_V_per_m2": -4.37, "asymmetry": 0.41, "Vzz_axis": "along a", "contact_hyperfine_field_T": null}}, "mean_isomer_shift_mm_per_s": 0.64}, "ground_state": {"method": "r²SCAN", "program": "dft", "energy_above_hull_meV_per_atom": 31, "magnetic_order": "antiferromagnetic"}, "notes_on_the_results": {"notes": ["The parameters are for atoms at rest. Velocities are for the γ ray of 73 keV. The splitting has the sign of eQVzz, for the ground level's tabulated quadrupole moment Q of +751 mb (Stone, IAEA, INDC(NDS)-0833, 2021). A site's number counts its element's sites in the structure's order.", "At Ir1 the calculation gives a contact hyperfine field of zero.", "At Ir2 the calculation gives a contact hyperfine field of size 33.0 T.", "At Ir3 the calculation gives a contact hyperfine field of zero.", "By Löwdin's projections in the DFT code, Ir1's d orbitals hold 7.97 electrons, and dxy + dx²−y² − (dxz + dyz)/2 − dz² is +0.06, with z along the axis of Vzz; Ir2's d orbitals hold 7.96 electrons, and dxy + dx²−y² − (dxz + dyz)/2 − dz² is +0.09, with z along the axis of Vzz; Ir3's d orbitals hold 7.95 electrons, and dxy + dx²−y² − (dxz + dyz)/2 − dz² is +0.07, with z along the axis of Vzz. These counts move charge from anions to cations, so they compare only between sites with like neighbours, and to about 0.03 electron. A positive imbalance makes Vzz more positive, but uneven p orbitals, which aren't counted, often outweigh it.", "The isomer shift is against Ir metal, from the density at the nucleus by a straight line that is fitted to the measured shifts of 7 sites. So few sites make the known error itself unsure, and five of them are complex ions, which we calculated in salts of our own choice."]}, "run_times": {"this_property": ["r²SCAN single point with electric field gradients (16 atoms, 864 k-points, spin-polarised): 3.6 min on 16 vCPUs (Intel Xeon).", "r²SCAN single point with electric field gradients on a coarser k-mesh as a check (16 atoms, 400 k-points, spin-polarised): 2.6 min on 16 vCPUs (Intel Xeon).", "r²SCAN single point (16 atoms, 400 k-points, spin-polarised): 43 s on 16 vCPUs (AMD EPYC).", "Together these used 1.8 vCPU-hours."]}}